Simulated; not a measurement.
{"formula": "Nb5W2Mo5", "space_group": "C2/m", "property": "plasma frequency and Fermi velocity", "method": {"name": "r²SCAN", "program": "The DFT code and BoltzTraP2 26.3.1", "known_error": "In our tests on 28 metals, its plasma frequencies missed the measured ones by 13% in the median and were mostly too high, most of all in the magnets Fe and FeSn, at 1.7 and 2.6 times the measured."}, "notes": ["BoltzTraP2 interpolated the bands from 12798 irreducible k-points. The sums over the Fermi surface are at 300 K, without spin–orbit coupling. The plasma frequency is Drude's, unscreened. All electrons are taken to have one mean free path λ, which isn't calculated. Correlations that make electrons heavier are left out."], "structure": {"cell": {"a": 9.641, "b": 4.531, "c": 9.643, "beta": 109.59}, "sites": [["Nb", "2a", 0, 0, 0], ["Nb", "4i", 0.1636, 0, 0.5018], ["Nb", "4i", 0.2518, 0, 0.249], ["W", "4i", 0.0826, 0, 0.7541], ["Mo", "2d", 0, 0.5, 0.5], ["Mo", "4i", 0.3317, 0, 0.9985], ["Mo", "4i", 0.419, 0, 0.7525]], "relaxed_in": "r²SCAN", "starting_structure": "a calculated one from the Alexandria database"}, "values": {"plasma_frequency_eV": 6.65, "rms_fermi_velocity_1e5_m_per_s": 7.46, "resistivity_times_mean_free_path_1e-16_ohm_m2": 8.74, "lowest_plasma_frequency_eV": 6.51, "highest_plasma_frequency_eV": 6.85, "resistivity_times_mean_free_path_along_best_axis_1e-16_ohm_m2": 8.39, "resistivity_times_mean_free_path_along_worst_axis_1e-16_ohm_m2": 9.0}, "ground_state": {"method": "r²SCAN", "program": "dft", "energy_above_hull_meV_per_atom": 45, "magnetic_order": "none"}, "notes_on_the_results": {"notes": ["The plasma frequency is 6.85 eV along b, 6.59 at 9° from [101] and 6.51 at 9° from [10−1], with a root mean square of 6.65. On their own k-mesh, these sums have 0.50 states per eV and atom at the Fermi level.", "The resistivity times λ is 8.39 × 10⁻¹⁶ Ω m² along b, 8.85 normal to the bc plane and 9.00 along c, with a harmonic mean of 8.74."]}, "run_times": {"this_property": ["r²SCAN single point with band energies, 28 runs (12 atoms, 240 k-points): from 15 s (bands at 116 k-points) to 66 s (bands at 1,047 k-points) on 16 vCPUs, summing to 16 min.", "BoltzTraP2, band interpolation and Boltzmann transport, 4 runs (12 atoms, 10 bands): from 7 s (116 irreducible k-points) to 19 s (2,101 irreducible k-points) on 4 vCPUs (AMD EPYC), summing to 45 s.", "BoltzTraP2, band interpolation and Boltzmann transport, 2 runs (12 atoms, 10 bands): 3.0 min (6,282 irreducible k-points) and 8.7 min (12,798 irreducible k-points) on 32 vCPUs.", "Together these used 11 vCPU-hours."]}}